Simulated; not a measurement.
{"title": "Cl₂ breaking the last Ge–Ge back bond of (*Ge)GeF₃, on Ge(111), with one F on each top Ge atom (after 2 F₂)", "sort": "cleavage of the last back bond", "process": "chemical etching, by neutral molecules or atoms in a vacuum, with no ions, light or solvent", "equation": "(*Ge)GeF₃ + Cl₂(g) → *GeCl + GeClF₃(g)", "notation": "A star marks an atom that is bound to the rest of the solid, a dot a dangling bond, and (g) one molecule or atom in the gas.", "surface": "Ge(111), with one F on each top Ge atom. It was made from the H-ended face, with F in place of each H. The surface had already been through (*Ge)₃GeF + F₂(g) → (*Ge)₂GeF₂ + *GeF. Then came (*Ge)₂GeF₂ + F₂(g) → (*Ge)GeF₃ + *GeF. Each earlier step gave the lowest such product that a search found, whatever its barrier. A freer search of one of those steps ended with another bond broken, and the search for this step didn't start from that form, whatever its energy.", "molecules": ["Cl₂, chlorine"], "series": [{"series": "A molecule breaks one of a surface atom's bonds (the proton's relay: none; the surface: Ge(111), with one F on each top Ge atom; the site: 1; the bond: to *Ge (a back bond); the atom's end groups: F₃; the atom's bonds to the solid: 1; the earlier steps: 2 × F₂)", "what_changes": "the etchant", "here": "Cl₂"}, {"series": "A molecule breaks one of a surface atom's bonds (the etchant: Cl₂; the proton's relay: none; the atom's end groups: F₃; the atom's bonds to the solid: 1; the earlier steps: 2 × F₂; the kind of bond: one to the solid)", "what_changes": "the surface and its site", "here": "Ge(111), with one F on each top Ge atom; site 1; (*Ge)GeF₃; bond to *Ge (a back bond)"}, {"series": "A molecule breaks one of a surface atom's bonds (the etchant: Cl₂; the proton's relay: none; the surface: Ge(111), with one F on each top Ge atom; the site: 1; the atom's end groups at first: F; the kind of bond: one to the solid; the earlier steps' gas: F₂)", "what_changes": "the number of earlier steps on that atom", "here": "2, (*Ge)GeF₃, bond to *Ge (a back bond)"}], "method": {"slab": "The slab was cut from the bulk crystal, with 3 bilayers and an H-capped back. The lowest bilayer and its H are held. For this record DFT relaxed all but the 27 held atoms of the slab's 76 (Ge₅₄H₉F₁₃), in a periodic cell of 12.00 by 12.00 Å at 120° (1.25 nm²) that is 25 Å high.", "dft": "Plane-wave PAW DFT, with a cutoff of 570 eV (around which the plane waves fade out), a 2×2 mesh of k-points shifted from Γ by 0.5 and 0.5 of a step, Gaussian smearing of 0.01 eV and a dipole correction. Each gas is one molecule in a box, at the same cutoff. Structures were converged on r²SCAN+rVV10's own forces, to 0.03 eV/Å unless a doubt says otherwise, by our optimiser, in which a learned potential only chooses the next point. Each energy is then a single point with a search for lower electronic states, magnetic ones included. The values in HSE06-D3(BJ), rev-vdW-DF2, RPBE and ωB97M-V are such single points on r²SCAN+rVV10's structures, and not those methods' own minima or saddles. RPBE has no dispersion term, so can put a state that dispersion binds, as it does a large adsorbed molecule, far too high.", "search": "Paths were searched with the potential PET-MAD (PET-MAD-S 1.6, learned from r²SCAN without spin), with D3(BJ) added. From 1 choice of reacting atoms it relaxed 80 poses with the bonds half made, tried to climb from 16 of them to saddles, and drove the bonds from 26 other starts, and found 0 paths. A path, or another reaction altogether, may exist. Beside those counts, a second search from 36 new starts, with another learned potential, offered DFT no further path. Paths that begin after some other reaction were refused. The lowest product was also sought by a second search, from new starts. A further try sought open lines along which to lead the etchant to the bond, but none looked promising in PET-MAD, so DFT followed none.", "zero_point_terms": "They are harmonic, from the vibrations of 13 atoms at and around the reacting bonds, with all the others held.", "warnings": "The optimiser's points go through the program's interface for dynamics, which can warn of a trajectory's energy whenever the search jumps to an unrelated structure. A real change of electronic state at a given structure shows against its single point, and is then listed as a doubt."}, "known_errors": ["Where 17 saddles from the same search were set against experiments, mostly for small molecules on silicon and metals, r²SCAN+rVV10's energy from the gas was off by 0.38 eV on average (70% of their mean size), and too low in 16. Against seven measured activation energies of eliminations from silanes, halodisilanes and germanes in the gas, r²SCAN+rVV10 with zero-point terms was off by 0.18 eV on average (8%), and missed our mark on the changes between like reactions (0.28 eV off, or about 100% of their mean size). On those molecules ωB97M-V (7%) and CCSD(T) (5%) met our marks. The highest step of one atom's removal didn't predict the measured activation energies of eight whole etches of Si and SiO₂, and missed our mark. Three of those, all by halogens or their atoms, had a stage for which no path to a stable product was found, and the other five were off by 0.8 eV on average (about 80%).", "In a random 44 steps with a whole barrier, a harder search from another seed moved that by a mean 0.04 eV (3%), and lowered no highest saddle by over 0.05 eV, but in two it found only a barrier 0.3 or 0.5 eV (5 or 48%) higher. Of eight with a partial or stray path, it lowered one by 1.05 eV (75% of those barriers' mean). Of 11 with no barrier, it gave a saddle in one. ", "Energies are electronic ones, extrapolated to no smearing, with no zero-point, thermal or entropy terms and no spin–orbit coupling. They hold for this slab and coverage, and the slab's size wasn't varied for this case.", "A surface that earlier steps prepared may not be in its lowest form. ", "The earlier steps leave the group in a pit, where its neighbours' new atoms can press on it, and its leaving relieves that strain. "], "doubts": ["In this step both of the molecule's halves form new bonds. A step in which one atom is taken and the rest escapes as a radical wasn't searched, and may be easier.", "In the surface before the step F76 lies 2.4 Å under Ge46, where it may not get directly from the gas."], "reacting_bonds": {"mechanism_searched": "The reacting Ge atom gains Cl, and the Ge atom from which it parts gains Cl.", "where_the_product's_search_began": "directly", "bonds_to_form": ["Ge46–Cl77", "Ge37–Cl78"], "bonds_to_break": ["Cl77–Cl78", "Ge46–Ge37"]}, "outcome": "No path for this step was found, so the barrier is unknown. The search ended thus: “The search with the potential found no path.” The product is the lowest that a separate search with the potential found, relaxed by DFT.", "values": [{"quantity": "barrier", "definition": "No path was found.", "eV": null}, {"quantity": "reaction energy", "definition": "The energy of the products apart less that of the reactants apart. It's negative where the step releases energy.", "eV": {"r²SCAN+rVV10": -2.32, "HSE06-D3(BJ)": -2.34, "rev-vdW-DF2": -2.18, "RPBE": -2.57, "ωB97M-V": -2.31}, "agreement": "The slab's 4 methods with dispersion agree on the sign, and span 0.16 eV, or 7% of r²SCAN+rVV10's value. RPBE, without dispersion, has the same sign as r²SCAN+rVV10.", "zero_point_term_to_add_eV": {"r²SCAN+rVV10": 0.02}}], "states": {"about": "All of these are r²SCAN+rVV10's, unless a key names another method. An atom's number is its place in the cell, and a bonded neighbour is any atom within about 1.3 times the sum of the covalent radii, which at a saddle can be a mere contact. Bader's charges are left out where their basins were doubtful, and on a slab with covalent bonds between like atoms, where their signs can mislead. Löwdin's are on another scale, and are too positive by the electrons that their orbitals miss, as their mean shows. A slab's gap and edges are those of the whole thin slab at its k-points, surface states and underside included, so they aren't the material's own. Those points omit Γ, so they can overstate even the slab's gap, and serve only to compare states. Where a molecule has no bound empty level, its LUMO is a state of its box. The dipole is the whole cell's, and is positive where its positive end is on top.", "in_order": [{"state": "the surface before the step", "is": "a minimum", "lengths_Å": {"Ge46–Ge37": 2.46}, "bonded_neighbours_Å": {"Ge37": "Ge47 2.42, Ge52 2.43, Ge46 2.46, Ge28 2.54", "Ge46": "F64 1.70, F73 1.73, F75 1.74, Ge37 2.46"}, "loewdin_charges_e": {"Ge37": -0.01, "Ge46": 1.5, "mean of all atoms": 0.03}, "gap_eV": {"r²SCAN+rVV10": 1.49, "HSE06-D3(BJ)": 1.86}, "band_edges_from_the_vacuum_eV": {"r²SCAN+rVV10": {"highest_filled": -7.62, "lowest_empty": -6.13}, "HSE06-D3(BJ)": {"highest_filled": -7.94, "lowest_empty": -6.08}}, "dipole_e_Å": -2.01}, {"state": "the arriving gas", "is": "a molecule of Cl₂", "lengths_Å": {"Cl77–Cl78": 1.99}, "bonded_neighbours_Å": {"Cl77": "Cl78 1.99", "Cl78": "Cl77 1.99"}, "loewdin_charges_e": {"Cl77": 0.05, "Cl78": 0.05, "mean of all atoms": 0.05}, "homo_lumo_gap_eV": {"r²SCAN+rVV10": 3.47, "HSE06-D3(BJ)": 4.75}}, {"state": "the surface after the step", "is": "a minimum", "lengths_Å": {"Ge37–Cl78": 2.2}, "bonded_neighbours_Å": {"Ge37": "Cl78 2.20, Ge47 2.42, Ge52 2.43, Ge28 2.56", "Cl78": "Ge37 2.20"}, "loewdin_charges_e": {"Ge37": 0.32, "Cl78": -0.17, "mean of all atoms": 0.03}, "gap_eV": {"r²SCAN+rVV10": 1.48, "HSE06-D3(BJ)": 1.85}, "band_edges_from_the_vacuum_eV": {"r²SCAN+rVV10": {"highest_filled": -7.35, "lowest_empty": -5.87}, "HSE06-D3(BJ)": {"highest_filled": -7.66, "lowest_empty": -5.81}}, "dipole_e_Å": -1.82}, {"state": "the leaving gas", "is": "a molecule of GeClF₃", "lengths_Å": {"Ge46–Cl77": 2.08}, "bonded_neighbours_Å": {"Ge46": "F75 1.69, F73 1.69, F64 1.69, Cl77 2.08", "Cl77": "Ge46 2.08"}, "loewdin_charges_e": {"Ge46": 1.79, "Cl77": -0.17, "mean of all atoms": 0.05}, "homo_lumo_gap_eV": {"r²SCAN+rVV10": 6.7, "HSE06-D3(BJ)": 7.78}}]}, "structures": {"about": "Positions in Å of the reacting groups and the atoms that hold them, with the vacuum along +z. The minima and saddles are r²SCAN+rVV10's. The slab is periodic in its plane, so two bonded atoms may be printed a cell apart.", "the surface before the step": "Ge28 2.05 8.03 11.75; Ge37 1.82 8.09 14.28; Ge46 3.15 7.31 16.20; Ge47 1.96 10.44 14.85; Ge52 -0.28 7.01 14.84; F64 2.43 7.90 17.63; F73 3.35 5.62 16.53; F75 4.77 7.94 16.31", "the surface after the step": "Ge28 2.04 8.01 11.78; Ge37 1.79 8.06 14.33; Ge47 2.07 10.39 14.91; Ge52 -0.36 7.04 14.82; Cl78 2.67 6.80 15.90"}, "run_times": ["r²SCAN+rVV10 relaxation, with the learned potential PET-MAD choosing the steps, 16 runs (72 to 78 atoms): 61 to 338 s each on 16 vCPUs (AMD EPYC, Intel Xeon).", "r²SCAN+rVV10 single point, with a search for lower electronic states, 19 runs (72 to 78 atoms): 125 to 390 s each on 16 vCPUs (AMD EPYC, AMD EPYC 9755, Intel Xeon, Intel Xeon 6975P-C).", "search for the lowest product with the learned potential PET-MAD and D3(BJ), 4 runs (74 to 78 atoms): 159 to 456 s each on 16 vCPUs (AMD EPYC, Intel Xeon).", "r²SCAN+rVV10 relaxation of a molecule in the DFT code, with the learned potential PET-MAD choosing the steps, 4 runs (2 to 5 atoms): 16 to 24 s each on 8 vCPUs (AMD EPYC).", "r²SCAN+rVV10 single point of a molecule in the DFT code, with a search for lower electronic states, 4 runs (2 to 5 atoms): 18 to 32 s each on 8 vCPUs (AMD EPYC, AMD EPYC 9755).", "relaxations with the learned potential PET-MAD and D3(BJ) (76 atoms): 165 s on 8 vCPUs (AMD EPYC).", "search for the step's paths with the learned potential PET-MAD and D3(BJ), 2 runs (78 atoms): 2,763 to 3,022 s each on 16 vCPUs (AMD EPYC, Intel Xeon).", "starts for a second search with the learned potential PET-MAD and D3(BJ), 2 runs (78 atoms): 164 to 473 s each on 8 vCPUs (AMD EPYC, Intel Xeon).", "searches for saddles and their ends with a learned potential, and not DFT, 2 runs (78 atoms): 115 to 299 s each on one shared H100.", "first guesses at the step's saddles with the learned potential PET-MAD and D3(BJ) (78 atoms): 187 s on 16 vCPUs (Intel Xeon).", "relaxations with a learned potential, and not DFT (73 atoms): 42 s on one shared H100.", "checks of the proposed structures with the learned potential PET-MAD and D3(BJ) (78 atoms): 23 s on 8 vCPUs (Intel Xeon).", "rev-vdW-DF2 single point of a molecule in the DFT code, with a search for lower electronic states, 2 runs (2 to 5 atoms): 14 to 18 s each on 8 vCPUs (AMD EPYC).", "RPBE single point of a molecule in the DFT code, with a search for lower electronic states, 2 runs (2 to 5 atoms): 6 to 10 s each on 8 vCPUs (AMD EPYC).", "HSE06-D3(BJ) single point of a molecule in the DFT code, with a search for lower electronic states, 2 runs (2 to 5 atoms): 15 to 27 s each on 8 vCPUs (AMD EPYC).", "ωB97M-V single point of a molecule in the DFT code, with a search for lower electronic states, 2 runs (2 to 5 atoms): 20 to 55 s each on 8 vCPUs (AMD EPYC).", "rev-vdW-DF2 single point, with a search for lower electronic states, 3 runs (73 to 76 atoms): 93 to 190 s each on 16 vCPUs (AMD EPYC, Intel Xeon).", "RPBE single point, with a search for lower electronic states, 3 runs (73 to 76 atoms): 112 to 170 s each on 16 vCPUs (AMD EPYC, Intel Xeon).", "HSE06-D3(BJ) single point, with a search for lower electronic states, 2 runs (73 to 76 atoms): 24 s each on one H100.", "ωB97M-V single point, with a search for lower electronic states, 2 runs (73 to 76 atoms): 60 to 61 s each on one H100.", "r²SCAN+rVV10 force constants by finite differences in the DFT code, 6 runs (73 to 78 atoms): 1,310 to 1,989 s each on 16 vCPUs (AMD EPYC 9755).", "r²SCAN+rVV10 force constants by finite differences in the DFT code, 2 runs (2 to 5 atoms): 26 to 105 s each on 8 vCPUs (AMD EPYC).", "r²SCAN+rVV10 search for saddles and their ends in the DFT code, with the learned potential PET-MAD choosing the steps (78 atoms): 1,326 s on 16 vCPUs (AMD EPYC).", "HSE06-D3(BJ) single point, with a search for lower electronic states (76 atoms): 1,566 s on 16 vCPUs (Intel Xeon).", "rev-vdW-DF2 single points on 3 structures in the DFT code, with a search for lower electronic states (78 atoms): 390 s on 16 vCPUs (AMD EPYC).", "RPBE single points on 3 structures in the DFT code, with a search for lower electronic states (78 atoms): 594 s on 16 vCPUs (Intel Xeon).", "HSE06-D3(BJ) single points on 3 structures in the DFT code, with a search for lower electronic states (78 atoms): 86 s on one H100.", "search for open lines to the bond with the learned potential PET-MAD and D3(BJ) (78 atoms): 507 s on 16 vCPUs (AMD EPYC)."]}